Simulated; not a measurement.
{"formula": "Fe2Co5Ge", "space_group": "Pbam", "property": "magnetic ground state among collinear orders", "method": {"name": "r²SCAN", "program": "dft", "known_error": "On metals of V to Ni other than oxides and halides in our tests, it told rightly whether a magnet has a net moment or is an antiferromagnet in 82 of 96, made strong magnets' net moments 14% too large on average, and gave moments to 13 of 22 that have no magnetic order. Its competing phases and elements may have used any of our builds. Put on one zero, their energies agreed within 0.13 meV per atom in nine of ten, but about one magnetic run in fifty ended in another state."}, "notes": ["The moments are spins alone, and a site's is that within a sphere whose radius is about 0.4 of its atom's shortest bond.", "A label such as Co1 counts that element's sites, in the structure's order.", "Moments that are too large can reverse the polarisation's sign, as they do in iron.", "r²SCAN puts the magnetic metals Cr, Fe and Co too low in energy beside many of their compounds, so one that has been made can seem unstable, most of all where that element is among its competing phases.", "In our tests r²SCAN made most magnetic metals' net moments too large, a few by over half. A weak moment can be several times too large, and even a large one may not be real."], "caution": "Some of these results are doubtful; see the notes after them.", "structure": {"cell": {"a": 4.864, "b": 9.558, "c": 3.916}, "sites": [["Fe", "4g", 0.1686, 0.128, 0], ["Co", "2b", 0, 0, 0.5], ["Co", "4g", 0.1781, 0.3814, 0], ["Co", "4h", 0.1338, 0.7494, 0.5], ["Ge", "2d", 0, 0.5, 0.5]], "relaxed_in": "r²SCAN", "starting_structure": "a calculated one from the Alexandria database"}, "values": {"magnetic_order": "ferromagnetic", "kind_of_order_is_decided_in_this_method": true, "net_moment_μB_per_formula_unit": 13.77, "magnetisation_T": 1.76, "site_moments_μB": {"Fe": 3.01, "Co1": 1.63, "Co2": 1.61, "Co3": 1.86, "Ge": -0.04}, "spin_polarisation_at_fermi_level_percent": -47, "list_of_orders": [{"order": "parallel spins", "energy_meV_per_magnetic_atom": 0}, {"order": "spins opposed in none of the Co2–Fe pairs at 2.39 Å, none at 2.42 Å, none of the Co3–Co3 pairs at 2.43 Å, half of the Co1–Fe pairs at 2.45 Å and none of the Co1–Co3 pairs at 2.48 Å", "energy_meV_per_magnetic_atom": 162}, {"order": "spins opposed in none of the Co2–Fe pairs at 2.39 Å, all at 2.42 Å, none of the Co3–Co3 pairs at 2.43 Å, none of the Co1–Fe pairs at 2.45 Å and half of the Co1–Co3 pairs at 2.48 Å", "energy_meV_per_magnetic_atom": 174}, {"order": "spins opposed in all of the Co2–Fe pairs at 2.39 Å, none at 2.42 Å, none of the Co3–Co3 pairs at 2.43 Å, half of the Co1–Fe pairs at 2.45 Å and none of the Co1–Co3 pairs at 2.48 Å", "energy_meV_per_magnetic_atom": 282}]}, "ground_state": {"method": "r²SCAN", "program": "dft", "energy_above_hull_meV_per_atom": 97}, "notes_on_the_results": {"notes": ["By their coarse meshes of k-points, the list's energies can be several meV off.", "The polarisation is averaged over about 0.1 eV, and is negative since it favours the minority spin.", "This is the lowest state found from 39 collinear starts. The list's distances and energies, per Fe or Co atom, are from rougher runs with fewer k-points, on the structure relaxed from parallel spins. With the two compared states relaxed and with the full k-points, the best other state lies 146 meV per Fe or Co atom higher. The list leaves out further states, from +184 up."]}}